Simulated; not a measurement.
{"formula": "EuHCl", "space_group": "P4/nmm", "property": "electronic permittivity and Born charges", "method": {"name": "HSE06 perturbation theory, with the ions held, on the structure from r²SCAN, in its magnetic order", "program": "dft", "known_error": "In our tests of HSE06 on 15 magnetic insulators, beside four in which it gave no value or didn't finish, the electronic permittivity was typically 6% from the measured one, and no crystal's mean error was much over 10%, except in two compounds of Eu, whose values were 20 and 51% too high."}, "notes": ["The indices and the reflectance, at normal incidence, hold well below the gap and above the vibrations, and the polarisability is by Clausius and Mossotti's relation. A single permittivity is a mean over directions, and the single index and the reflectance follow from the mean electronic permittivity. The principal indices are listed lowest first, and the birefringence is their spread.", "Tensors have x along a and y in the plane of a and b, and a Born tensor is that of the atom at its site's listed position, with a row for each direction of the field.", "The structure's stability wasn't tested in HSE06.", "The remaining notes are on the crystal's structure and ground state.", "r²SCAN can make the volume of a compound of divalent Eu 5% too small.", "r²SCAN puts europium's filled 4f states too high, so the real gap may be much wider than r²SCAN's.", "r²SCAN can choose the wrong magnetic order, or give one to a crystal that really has none."], "caution": "Some of these results are doubtful; see the notes after them.", "values": {"electronic_permittivity": 3.96, "refractive_index": 1.99, "principal_refractive_indices": [1.972, 1.998, 1.998], "birefringence": 0.026, "reflectance_below_the_gap": 0.11, "electronic_polarisability_Å3_per_formula_unit": 6.61, "electronic_permittivity_tensor": [[3.99, 0, 0], [0, 3.99, 0], [0, 0, 3.89]], "born_charges_e": [{"site": "Eu", "mean": 2.26, "tensor": [[2.29, 0, 0], [0, 2.29, 0], [0, 0, 2.22]]}, {"site": "H", "mean": -0.92, "tensor": [[-0.94, 0, 0], [0, -0.94, 0], [0, 0, -0.88]]}, {"site": "Cl", "mean": -1.34}]}, "structure": {"origin_choice": 2, "cell": {"a": 4.013, "c": 6.926}, "sites": [["Eu", "2c", 0.25, 0.25, 0.201], ["H", "2a", 0.75, 0.25, 0], ["Cl", "2c", 0.25, 0.25, 0.6491]], "relaxed_in": "r²SCAN", "starting_structure": "a calculated one from the Materials Project"}, "ground_state": {"method": "r²SCAN", "program": "dft", "energy_above_hull_meV_per_atom": 0, "magnetic_order": "ferromagnetic"}, "notes_on_the_results": {"notes": ["Where the gap without exact exchange is narrow or closed, as it is here, HSE06's electronic permittivity can be far off."]}, "run_times": {"this_property": ["HSE06 single point (6 atoms, 64 k-points, spin-polarised): 13 s on 16 vCPUs (AMD EPYC).", "HSE06 DFPT permittivity and Born charges with their ground state (6 atoms, 64 k-points, further k-points of its own for the field's response, spin-polarised): 1.8 min on 16 vCPUs (AMD EPYC).", "Together these used 32 vCPU-minutes."]}}